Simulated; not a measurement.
{"formula": "Ni2VGa", "space_group": "Fm-3m", "property": "relaxed structure and ground state", "method": {"name": "PBEsol", "program": "VASP 6.6.1", "in_general": "The crystal is relaxed with density functional theory in VASP, a plane-wave PAW code, using PBEsol, a GGA functional, with spin. DFT starts from a learned potential's guess (PET-MAD or PET-OMat) where that lies near the starting structure, and from the starting structure too where the guess goes far. A few collinear magnetic orders are tried wherever a moment survives, and the relaxation keeps the starting symmetry unless such an order lowers it. All this is at 0 K, for perfectly ordered crystals, without zero-point energy, spin–orbit coupling, a Hubbard U or long-range dispersion forces. VASP gives the energies, forces and stresses, and our own optimiser moves the atoms and the cell, with the stress corrected for the finite cutoff."}, "structure": {"cell": {"a": 5.727}, "sites": [["Ni", "8c", 0.25, 0.25, 0.25], ["V", "4a", 0, 0, 0], ["Ga", "4b", 0.5, 0.5, 0.5]], "relaxed_in": "PBEsol", "starting_structure": "a measured one from the Crystallography Open Database", "before_relaxation": {"space_group": "Fm-3m", "cell": {"a": 5.806}, "sites": [["Ni", "8c", 0.25, 0.25, 0.25], ["V", "4a", 0, 0, 0], ["Ga", "4b", 0.5, 0.5, 0.5]]}}, "values": {"volume_Å3_per_atom": 11.74, "density_g_per_cm3": 8.42, "formation_energy_eV_per_atom": -0.315, "band_gap_eV": 0.0, "magnetic_order": "none"}, "measured": ["Measured at an unlisted temperature: a = 5.806 Å (Dopovidi Akademii Nauk Ukrains'koi RSR, page 1329, 1962; COD 1522462). The relaxed volume is 4.0% smaller."], "notes_on_the_results": {"notes": ["Relaxed Ni₂VGa: space group Fm-3m, 4 atoms in the primitive cell, 11.74 Å³ per atom, 8.42 g/cm³", "Neighbours: Ni has 4 V at 2.48 Å, 4 Ga at 2.48 Å and 6 Ni at 2.86 Å. V has 8 Ni at 2.48 Å and 6 Ga at 2.86 Å. Ga has 8 Ni at 2.48 Å and 6 V at 2.86 Å.", "Formation energy: −0.315 eV per atom, from ferromagnetic fcc Ni (space group Fm-3m), bcc V (space group Im-3m) and α-Ga (space group Cmce).", "Magnetism: no moments. No lower state came from starting with parallel spins.", "Band gap (PBEsol): none, so it is a metal. The density of states at the Fermi level, averaged over about 0.1 eV, is 0.84 per eV per atom."]}, "run_times": {"this_calculation": ["VASP, PBEsol single point, 3 runs (4 atoms, light settings): from 13 s (8×8×8 k-mesh) to 40 s (5×5×5 k-mesh, spin-polarised) on 16 vCPUs, summing to 89 s.", "The learned potential PET-OMat, finite-difference Hessian to precondition DFT's relaxation, 2 runs (4 atoms): 8 s each on 4 vCPUs (Intel Xeon).", "VASP, PBEsol relaxation, 2 runs (4 atoms): 34 s (432 k-points, 2 steps) and 52 s (13×13×13 k-mesh, 3 steps) on 16 vCPUs (Intel Xeon).", "VASP, PBEsol single point with band energies (4 atoms, 1,024 k-points, bands at 96 k-points): 31 s on 16 vCPUs (AMD EPYC).", "Together these used 56 vCPU-minutes."]}}